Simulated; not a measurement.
{"formula": "Ti2VCl6", "space_group": "C2/m", "property": "one free layer's structure and bands, and the energy to peel it off the crystal", "method": {"name": "r²SCAN+U+rVV10 (U = 1.4 eV on Ti and 1 eV on V), with HSE06 for the gap that is marked so", "program": "dft", "known_error": "Layers with moments or a Hubbard U are all but untested against measurement, and in our tests of r²SCAN+rVV10 on others its exfoliation energies lay within the wide scatter of measurements for three crystals and 35% under the one measurement for a fourth, the gaps of 11 monolayers were on average a fifth narrower than tunnelling spectra give on a substrate (which itself narrows them), and the ionisation energies of three dichalcogenides were within 0.15 eV of the usual values on a substrate, so that with the narrow gaps their affinities came out 0.4 to 0.6 eV too large, while wide-gap BN's ionisation energy was 1.5 eV too small. Those tests were all without HSE06."}, "notes": ["The gap is called direct or indirect in the zone of the layer's magnetic cell.", "X lies along the layer's a, and Y along its b.", "The layer's gap and levels depend on the Hubbard U, and on the program: in our tests on three such layers, two programs' gaps differed by 0.03 to 0.5 eV.", "The layer's values leave out spin–orbit coupling.", "The free layer keeps the order of spins that it has within the crystal, and no other was tried.", "The shortest contact between the crystal's layers is Cl–Cl.", "The layer was relaxed with about 14 Å of vacuum between its images, keeping its symmetry, and wasn't tested for distortions or unstable vibrations. Its cell is converged to about 0.3% by its stress, with any steps made between relaxations in fixed cells.", "The space group and the ground state are the bulk crystal's, as are the sizes of the errors in the later notes, though their warnings about the method hold for the layer too.", "The remaining notes are on the crystal's structure and ground state.", "In our tests on five chlorides and bromides, the gap in r²SCAN with a U was up to 1.5 eV too narrow.", "r²SCAN+U+rVV10 can choose the wrong magnetic order, or give one to a crystal that really has none."], "caution": "Some of these results are doubtful; see the notes after them.", "values": {"exfoliation_energy_meV_per_Å2": 12.9, "exfoliation_energy_meV_per_atom": 50, "layer_band_gap_eV": 2.13, "layer_gap_is_direct": false, "layer_least_direct_gap_eV": 2.25, "layer_valence_top_at": "X", "layer_conduction_bottom_at": "Γ", "layer_band_gap_hse06_eV": 2.71, "layer_ionisation_energy_eV": 5.31, "layer_electron_affinity_eV": 3.17, "layer_magnetic_order": "antiferromagnetic", "layer_thickness_between_outermost_nuclei_Å": 2.83, "layer_strain_when_freed_percent": 0.0, "layer_spacing_in_the_crystal_Å": 5.8, "shortest_contact_between_layers_Å": 3.65}, "structure": {"free_layer": {"layer_group_in_its_standard_setting": "c2/m11", "cell": {"a": 3.684, "b": 18.938, "gamma": 90.0}, "columns": ["element", "x", "y", "height_Å", "moment_within_its_sphere_μB"], "atoms": [["Ti", 0.0, 0.8344, -0.005, 1.54], ["Ti", 0.5, 0.3344, -0.005, -1.54], ["Ti", 0.0, 0.1656, 0.005, 1.54], ["Ti", 0.5, 0.6656, 0.005, -1.54], ["V", 0.0, 0.5, 0.0, 2.48], ["V", 0.5, 0.0, 0.0, -2.48], ["Cl", 0.0, 0.2785, -1.415, 0.0], ["Cl", 0.5, 0.7785, -1.415, 0.0], ["Cl", 0.0, 0.6092, -1.399, 0.0], ["Cl", 0.5, 0.1092, -1.399, 0.0], ["Cl", 0.0, 0.9482, -1.387, 0.0], ["Cl", 0.5, 0.4482, -1.387, 0.0], ["Cl", 0.0, 0.0518, 1.387, 0.0], ["Cl", 0.5, 0.5518, 1.387, 0.0], ["Cl", 0.0, 0.3908, 1.399, 0.0], ["Cl", 0.5, 0.8908, 1.399, 0.0], ["Cl", 0.0, 0.7215, 1.415, 0.0], ["Cl", 0.5, 0.2215, 1.415, 0.0]], "relaxed_in": "r²SCAN+U+rVV10 (U = 1.4 eV on Ti and 1 eV on V)"}, "bulk_crystal": {"cell": {"a": 13.153, "b": 3.684, "c": 8.611, "beta": 104.17}, "sites": [["Ti", "4i", 0.3338, 0, 0.6689], ["V", "2a", 0, 0, 0], ["Cl", "4i", 0.0285, 0, 0.2975], ["Cl", "4i", 0.3033, 0, 0.3635], ["Cl", "4i", 0.3679, 0, 0.9745]], "relaxed_in": "r²SCAN+U+rVV10 (U = 1.4 eV on Ti and 1 eV on V)", "starting_structure": "a calculated one from the Alexandria database"}}, "ground_state": {"method": "r²SCAN+U+rVV10", "program": "dft", "energy_above_hull_meV_per_atom": 1, "magnetic_order": "antiferromagnetic"}, "notes_on_the_results": {"notes": ["Where the edges lie is less sure than the gap, since other valleys may come close.", "In HSE06, by the DFT code, at the same positions and without spin–orbit coupling, the layer's gap is 2.71 eV. The crystal's gap in HSE06 is 2.67 eV.", "The cell given is the layer's magnetic one, with 2 times the area of its chemical cell.", "Its electrons with a Hubbard U keep the orbitals that they fill in the crystal.", "The remaining notes are on the crystal's structure and ground state.", "The crystal's relaxation moved far from the starting structure."]}, "run_times": {"this_property": ["r²SCAN+U+rVV10 single point, 9 runs (18 atoms, spin-polarised): from 10 s to 19 s (both of those: 60 k-points) on 16 vCPUs, summing to 2.0 min.", "r²SCAN+U+rVV10 relaxation in a fixed cell, 3 runs (18 atoms, 12 k-points, spin-polarised, cell with vacuum): from 21 s to 25 s (both of those: 4 steps) on 16 vCPUs (AMD EPYC), summing to 69 s.", "r²SCAN+U+rVV10 single point with band energies, 2 runs (18 atoms, 12 k-points, spin-polarised, cell with vacuum): 46 s (bands at 34 k-points) and 54 s (bands at 56 k-points) on 16 vCPUs (AMD EPYC).", "HSE06 single point with band energies (18 atoms, 5 k-points, bands at 5 k-points, spin-polarised, cell with vacuum): 31 s on 32 vCPUs (AMD EPYC).", "HSE06 single point with band energies (18 atoms, 24 k-points, bands at 4 k-points, spin-polarised): 35 s on 16 vCPUs (AMD EPYC).", "Together these used 1.7 vCPU-hours."]}}